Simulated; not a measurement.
{"formula": "Y3CuGeSe7", "space_group": "P6_3", "property": "spin–orbit splittings at the band edges", "method": {"name": "r²SCAN with spin–orbit coupling", "program": "dft", "known_error": "In our tests on 11 semiconductors with no atom heavier than tellurium, r²SCAN's split-off energies were typically 5% under the measured ones (in Carrier and Wei, arXiv:cond-mat/0403409), while its gaps are usually too narrow, and its spin splittings have had only one test against measurement (Sakano et al., arXiv:1205.3005)."}, "notes": ["The bands, and so the gap, were made self-consistent with spin–orbit coupling, with no atom moved.", "Coordinates of k are in the reciprocal axes of the conventional cell.", "The remaining notes are on the crystal's structure and ground state.", "r²SCAN puts Cu's and Ag's filled d levels too high, so such a compound's gap is typically 0.6 to 1.1 eV too narrow, and can close."], "values": {"r²SCAN_gap_without_the_coupling_eV": 1.48, "r²SCAN_gap_with_the_coupling_eV": 1.42, "valence_top_at": "near k = (0, 0, 0.25)", "conduction_bottom_at": "near k = (0, 0, 0.34)", "valence_spin_splitting_meV": 120, "conduction_spin_splitting_meV": 3}, "structure": {"cell": {"a": 10.267, "c": 6.18}, "sites": [["Y", "6c", 0.1406, 0.3573, 0], ["Cu", "2a", 0, 0, 0.4282], ["Ge", "2b", "1/3", "2/3", 0.5832], ["Se", "2b", "1/3", "2/3", 0.2038], ["Se", "6c", 0.0938, 0.5724, 0.7456], ["Se", "6c", 0.1064, 0.2615, 0.4491]], "relaxed_in": "r²SCAN", "starting_structure": "a calculated one from the Materials Project"}, "ground_state": {"method": "r²SCAN", "program": "dft", "energy_above_hull_meV_per_atom": 9, "magnetic_order": "none"}, "notes_on_the_results": {"notes": ["Without the coupling, neither edge is a threefold level that lies clear of the other bands, so no split-off energy is given.", "Spins at the valence edge: the band's two branches lie 119 meV apart, with their spins along [0 0 1]. The edge is a valley away from the k-points at which time reversal makes them meet, so it has no linear coefficient. Of such points the band comes nearest to the edge at Γ, 72 meV lower, near which its branches part by 2αk, with α of 0.69 eV Å along [0 0 1] and next to nothing across it.", "Spins at the conduction edge: the band's two branches lie 3.3 meV apart. The edge lies 0.159 Å⁻¹ from A, where time reversal makes them meet, and 293 meV lower than the band there. That is more than the splitting, so the edge has been moved by something else, and no linear coefficient describes it."]}, "run_times": {"this_property": ["r²SCAN+SOC single point with band energies (24 atoms, 36 k-points, with a search for the band edges over many further k-points): 2.3 min on 16 vCPUs (AMD EPYC)."]}}